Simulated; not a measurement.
{"material": "amorphous La₂₉Ti₂₆Ta₂₄Si₂₁ oxide", "family": "optical oxide films and glasses", "design": {"base": "Ti", "second": "Ta", "second_percent": 24, "third": "Si", "third_percent": 21, "fourth": "La", "fourth_percent": 29}, "nominal_atomic_percent": {"La": 9.75, "O": 66.39, "Si": 7.06, "Ta": 8.07, "Ti": 8.74}, "method": "One cell of this glass, which learned potentials quenched from the melt and DFT then relaxed. One cell's values scatter about the glass's. Springs kept the hot anions from pairing. So fast a quench leaves more disorder than a real glass has, and the composition may really crystallise or unmix. VASP then calculated the cells in r²SCAN+rVV10 at one k-point, without spin. A cell counts as relaxed if no force is over 0.15 eV/Å. A learned potential proposes how the ions follow a strain or a field, and directions in which it slides are pinned. That can leave one cell's modulus a fifth too high. The moduli are Voigt's averages, an upper bound. Neighbours are counted within 1.32 times the cation's usual distance to its three nearest anions, and their means are over the cations. The mean bond length averages each kind of bond's median. The formation energy is from the elements' crystals and molecules, whose runs had their own cutoff and k-meshes, with no correction. The electrons' responses are plain r²SCAN's. The spectrum is of independent electrons on a finer mesh, with the empty bands raised by HSE06's shift. Tauc's line is fitted where α is 30,000 to 200,000 per cm, and no gap is given where it ends well below the cells' lowest transitions. The index is at 633 nm, from ε∞ in a finite field, with that spectrum's dispersion.", "check_against_measurements": {"summary": "Against measurements on dense films and bulk glasses of oxides and oxynitrides, this method's mean error, and its root-mean-square error in a change, were: density 1% low and 5% (45 cases); Young's modulus 18% low and 21% (29 cases); index 1% high and 3% (34 cases); dielectric constant κ 3% low and 37% (76 cases); Tauc gap 13% low and 23% (31 cases, and 1 with no value). Over amorphous materials of all sorts, they were 1% high and 2% for 50 bond lengths, and 1% high and 13% for 53 coordination numbers. No formation energy or thermal conductivity was compared.", "properties": {"density": {"bar": "met", "least_change_taken_as_resolved": "12%"}, "Young's modulus": {"bar": "missed, with an error in a change of 21% (23% among films), against a bar of 11% and 64% for predicting no change", "least_change_taken_as_resolved": "26%"}, "refractive index": {"bar": "missed, with an error in a change of 4.1% among films, against a bar of 3.5% and 19% for predicting no change", "least_change_taken_as_resolved": "7%"}, "dielectric constant κ": {"bar": "missed, with an error in a change of 37% (45% among films), against a bar of 15% and 90% for predicting no change", "least_change_taken_as_resolved": "57%"}, "Tauc gap": {"bar": "missed, with an error in a change of 23%, against a bar of 9% and 39% for predicting no change", "least_change_taken_as_resolved": "26%"}, "mean bond length": {"bar": "missed, with an error in a change of 2.7% among films, against a bar of 2% and 22% for predicting no change", "least_change_taken_as_resolved": "4%"}, "mean coordination number": {"bar": "missed, with an error in a change of 13% (15% among films), against a bar of 10% and 69% for predicting no change", "least_change_taken_as_resolved": "17%"}}}, "atoms_in_the_cell": {"La": 9, "O": 66, "Si": 7, "Ta": 9, "Ti": 8}, "density_g_per_cm3": 5.854, "youngs_modulus_gpa": 103.395, "mean_coordination": 6.152, "mean_bond_length_angstrom": 2.13, "formation_energy_ev_per_atom": -3.306, "static_dielectric_constant": 17.776, "refractive_index": 2.069, "tauc_gap_ev": 4.47, "bulk_modulus_gpa": 83.878, "shear_modulus_gpa": 39.935, "electronic_dielectric_constant": 4.125, "hse06_gap_between_levels_at_gamma_ev": 4.22, "failures": [], "structure_from_the_learned_potential": {"cubic_cell_side_angstrom": 11.013, "positions_angstrom": {"La": [[7.134, 4.121, 9.12], [8.55, 10.731, 4.126], [4.823, 7.243, 8.145], [5.557, 8.881, 4.971], [4.611, 1.792, 4.402], [9.022, 6.765, 4.917], [9.76, 1.404, 8.299], [0.694, 4.419, 2.693], [3.654, 3.454, 7.799]], "O": [[8.313, 2.813, 7.039], [7.615, 4.779, 5.375], [0.081, 6.251, 9.448], [4.528, 4.771, 0.925], [8.177, 5.981, 2.987], [8.129, 8.687, 9.257], [10.14, 5.369, 0.916], [9.386, 3.783, 9.631], [1.134, 8.656, 1.568], [7.289, 4.346, 0.788], [3.456, 9.858, 0.276], [0.091, 6.626, 3.481], [5.742, 0.088, 0.315], [1.377, 0.377, 0.117], [7.695, 1.405, 1.635], [6.306, 0.475, 5.791], [10.581, 9.499, 10.706], [9.442, 7.687, 7.241], [5.337, 2.342, 1.827], [9.069, 3.286, 2.453], [9.628, 0.997, 10.734], [2.268, 1.39, 8.846], [2.153, 8.269, 4.371], [3.181, 3.607, 2.651], [7.859, 8.952, 5.494], [4.563, 3.714, 5.615], [3.313, 2.543, 0.122], [7.842, 7.36, 0.574], [6.288, 6.992, 6.258], [1.499, 0.048, 6.399], [5.812, 4.36, 3.353], [10.311, 5.019, 7.227], [2.451, 7.693, 10.375], [5.054, 6.551, 4.136], [3.574, 6.821, 1.823], [4.027, 1.069, 6.901], [2.497, 5.608, 4.121], [6.172, 9.422, 7.39], [0.303, 2.419, 6.671], [7.662, 0.197, 8.343], [1.641, 5.09, 0.518], [9.807, 8.796, 3.763], [6.714, 6.481, 9.415], [9.61, 10.437, 7.005], [9.978, 11.004, 1.96], [5.682, 8.616, 10.364], [3.855, 10.508, 4.227], [5.774, 2.217, 8.486], [7.246, 2.367, 4.173], [3.7, 6.168, 6.411], [1.098, 3.489, 9.376], [1.13, 6.918, 6.396], [4.525, 10.598, 9.012], [1.706, 9.701, 8.93], [3.764, 5.429, 9.415], [0.233, 1.971, 3.054], [10.341, 4.111, 4.922], [2.258, 2.081, 4.767], [0.229, 2.886, 0.653], [9.655, 1.496, 5.054], [0.858, 10.481, 4.101], [1.726, 4.489, 6.303], [6.571, 10.351, 2.836], [8.047, 10.032, 0.609], [5.683, 4.866, 7.504], [3.461, 9.337, 6.651]], "Si": [[9.589, 10.522, 0.419], [7.166, 7.821, 10.211], [4.077, 3.265, 1.337], [2.284, 5.955, 5.705], [6.941, 10.962, 1.382], [4.843, 10.033, 10.538], [0.176, 3.986, 6.327]], "Ta": [[1.571, 9.482, 10.853], [0.565, 8.406, 3.294], [8.197, 9.325, 7.443], [2.739, 10.868, 7.839], [0.639, 1.283, 4.815], [5.769, 5.252, 5.567], [3.087, 6.077, 0.054], [5.905, 0.496, 7.627], [7.053, 3.235, 2.373]], "Ti": [[4.089, 5.528, 2.961], [10.86, 6.683, 7.753], [2.474, 9.886, 5.114], [9.953, 1.884, 1.583], [8.426, 5.791, 1.289], [8.566, 3.066, 5.315], [1.67, 2.086, 10.534], [10.862, 4.555, 10.294]]}}, "structure_relaxed_by_dft": {"cubic_cell_side_angstrom": 10.859, "positions_angstrom": {"La": [[7.088, 4.096, 8.924], [8.508, 10.737, 3.92], [4.645, 7.217, 8.014], [5.51, 8.878, 4.926], [4.527, 1.768, 4.343], [8.463, 6.582, 4.618], [10.004, 1.077, 8.053], [0.792, 4.248, 2.766], [3.548, 3.32, 7.961]], "O": [[8.487, 2.839, 7.314], [7.325, 4.57, 5.552], [0.252, 6.484, 9.421], [4.238, 4.602, 1.155], [7.688, 5.231, 2.743], [8.007, 8.4, 9.163], [10.204, 5.583, 1.26], [9.11, 4.635, 10.102], [1.105, 8.361, 1.571], [6.93, 4.017, 0.59], [3.358, 9.836, 0.423], [0.022, 6.487, 3.83], [5.63, 0.223, 0.299], [1.292, 0.425, 0.148], [7.64, 1.388, 1.693], [6.167, 0.478, 5.644], [10.393, 9.279, 10.523], [9.143, 7.222, 6.937], [5.197, 2.313, 1.945], [8.975, 3.372, 2.069], [9.402, 0.936, 10.468], [1.996, 1.402, 8.732], [2.074, 7.866, 4.381], [2.51, 2.666, 1.616], [7.854, 8.976, 5.385], [4.308, 3.586, 5.702], [3.717, 2.532, 10.376], [7.739, 7.053, 0.636], [6.236, 6.907, 6.25], [1.463, 0.067, 6.309], [5.478, 4.205, 3.554], [10.598, 4.925, 7.37], [2.575, 7.727, 10.157], [5.543, 6.655, 3.944], [4.225, 7.033, 1.465], [3.974, 1.037, 6.858], [2.839, 5.668, 3.593], [6.075, 9.263, 7.35], [0.659, 2.565, 6.437], [7.769, 0.126, 7.92], [1.661, 5.304, 0.725], [9.341, 8.492, 3.253], [6.42, 6.359, 9.381], [9.882, 9.757, 7.342], [9.86, 10.771, 1.834], [5.598, 8.555, 10.314], [3.59, 10.29, 4.23], [5.834, 2.131, 8.353], [7.363, 2.323, 4.114], [3.692, 6.284, 5.933], [1.201, 3.643, 9.49], [1.288, 6.971, 6.512], [4.409, 10.463, 8.938], [1.586, 9.603, 8.836], [3.684, 5.379, 9.348], [10.632, 1.803, 3.198], [9.901, 4.063, 4.978], [2.143, 2.089, 4.302], [0.173, 2.927, 0.694], [9.564, 1.265, 5.518], [0.617, 10.071, 4.16], [1.514, 4.778, 5.358], [6.387, 10.259, 2.841], [7.83, 9.846, 0.6], [5.384, 4.861, 7.485], [3.35, 9.143, 6.644]], "Si": [[9.373, 10.303, 0.339], [7.0, 7.636, 10.183], [4.01, 2.985, 1.057], [2.231, 6.307, 5.177], [6.79, 0.006, 1.388], [4.729, 9.935, 10.484], [0.254, 4.095, 6.103]], "Ta": [[1.515, 9.355, 10.746], [0.311, 8.251, 3.233], [8.194, 8.99, 7.349], [2.7, 10.772, 7.834], [0.627, 1.223, 4.807], [5.458, 5.16, 5.56], [3.177, 6.143, 0.101], [5.905, 0.428, 7.511], [6.966, 3.365, 2.399]], "Ti": [[4.468, 5.78, 2.764], [10.783, 6.721, 7.655], [2.33, 9.553, 5.168], [9.741, 1.844, 1.423], [8.44, 5.376, 0.978], [8.413, 3.004, 5.534], [1.754, 2.182, 10.655], [0.077, 4.906, 10.354]]}}, "run_times": ["melt and quench on the learned potential PET-MAD-S 1.6 (with VASP's single points, to correct its pressure), 6 runs (99 to 101 atoms): 6,415 to 9,959 s each on 4 vCPUs (AMD EPYC).", "r²SCAN+rVV10 relaxation in VASP, 6 runs (99 to 101 atoms): 720 to 6,295 s each on 16 vCPUs (AMD EPYC, Intel Xeon).", "r²SCAN response to a field in VASP, 4 runs (99 to 101 atoms): 1,494 to 3,068 s each on 16 vCPUs (AMD EPYC, Intel Xeon).", "r²SCAN+rVV10 force constants in VASP, 4 runs (99 to 101 atoms): 1,261 to 1,663 s each on 16 vCPUs (AMD EPYC, Intel Xeon).", "r²SCAN+rVV10 elastic constants in VASP, 5 runs (99 to 101 atoms): 1,446 to 2,418 s each on 16 vCPUs (AMD EPYC, Intel Xeon).", "HSE06 levels in VASP, 4 runs (99 to 101 atoms): 296 to 678 s each on 16 vCPUs (AMD EPYC).", "r²SCAN optical spectrum in VASP, 4 runs (99 to 101 atoms): 682 to 1,297 s each on 16 vCPUs (AMD EPYC, Intel Xeon).", "r²SCAN+rVV10 elastic constants in VASP, with no result: 1,748 s on 16 vCPUs (AMD EPYC).", "r²SCAN response to a field in VASP (again, by damped steps, as the Born charges had missed their sum rule) (99 atoms): 1,979 s on 16 vCPUs (Intel Xeon)."]}